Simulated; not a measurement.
{"formula": "PtSnS", "space_group": "P2_13", "property": "Bader charges", "method": {"name": "r²SCAN, with Bader's analysis of the density", "program": "our DFT code", "known_error": "In our tests on over 100 crystals, our DFT code's and VASP's mean charges of an element differed by 0.01 e in the median, and by about 0.3 e at most, in perchlorates, where our DFT code's match a calculation with all the electrons."}, "notes": ["A Bader charge is not an oxidation state: in a salt it's usually smaller, and in an alloy it also counts how the atoms share the space.", "Our own script averages the atoms' charges, and gives any maximum of the density on a bond between two like atoms of a non-metal or metalloid to those atoms.", "The values leave out spin–orbit coupling."], "structure": {"cell": {"a": 6.163}, "sites": [["Pt", "4a", 0.0102, 0.0102, 0.0102], ["Sn", "4a", 0.3808, 0.3808, 0.3808], ["S", "4a", 0.6187, 0.6187, 0.6187]], "relaxed_in": "r²SCAN", "starting_structure": "a calculated one from the Materials Project"}, "values": {"mean_charges_e": {"Pt": -0.47, "Sn": 1.12, "S": -0.65}, "mean_basin_volumes_Å3": {"Pt": 20.9, "Sn": 18.1, "S": 19.5}}, "ground_state": {"method": "r²SCAN", "program": "our DFT code", "energy_above_hull_meV_per_atom": 0, "magnetic_order": "none"}, "notes_on_the_results": {"notes": ["The remaining notes are on the crystal's structure and ground state.", "At its size, the gap in r²SCAN is typically 20 to 40% too narrow, by our tests, and can be under half the real one."]}, "run_times": {"this_property": ["Our DFT code, r²SCAN single point with Bader charges (12 atoms, 250 k-points): 21 s on 4 vCPUs (AMD EPYC)."]}}